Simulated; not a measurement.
{"material": "amorphous Al₆₈P₁₄Si₁₁B₇ oxide", "nominal_atomic_percent": {"Al": 25.23, "B": 2.6, "O": 62.89, "P": 5.19, "Si": 4.08}, "how_its_cells_were_made": "The learned potential PET-MAD-S 1.6 cooled 6 melts of about 101 atoms (starting temperature 3300 to 3800 K) at 92 to 110 K/ps, with its pressure corrected to DFT's, to 45% of their starting temperature, and then to 300 K in a few ps. VASP, in r²SCAN+rVV10 without spin, then relaxed each glass's atoms and volume at 0 K. Springs kept the hot anions from pairing. So fast a quench leaves more disorder than a real glass has, and the composition may really crystallise or unmix.", "cell": "Number 3 of 6. One cell's values scatter about the glass's.", "atoms_in_the_cell": {"Al": 24, "B": 3, "O": 61, "P": 5, "Si": 4}, "structure": {"method": "A learned potential's quench, last relaxed in r²SCAN+rVV10 by our DFT code.", "cubic_cell_side_angstrom": 10.796, "positions_angstrom": {"Al": [[8.51, 6.87, 3.96], [1.0, 5.26, 8.32], [9.23, 3.64, 10.12], [6.6, 7.82, 9.39], [4.63, 9.35, 8.45], [0.01, 1.15, 0.09], [7.45, 9.96, 7.56], [9.43, 10.14, 2.15], [5.48, 1.55, 7.32], [1.9, 10.56, 9.35], [5.84, 2.34, 10.21], [9.65, 3.52, 7.37], [4.04, 4.13, 9.01], [4.29, 4.8, 1.35], [4.92, 10.46, 0.05], [1.65, 7.83, 8.08], [3.17, 10.2, 3.33], [7.86, 10.34, 10.46], [1.55, 2.33, 8.01], [0.7, 3.03, 5.02], [6.87, 4.91, 0.03], [3.5, 6.99, 4.27], [1.67, 6.46, 0.3], [9.8, 2.44, 2.37]], "B": [[9.03, 1.11, 8.75], [7.47, 3.07, 5.96], [4.89, 8.67, 2.4]], "O": [[5.53, 1.58, 2.94], [1.67, 9.67, 2.67], [7.98, 9.87, 1.27], [7.67, 8.45, 3.89], [1.3, 10.43, 0.27], [6.85, 2.54, 7.03], [3.42, 8.07, 7.83], [8.79, 5.12, 0.33], [1.01, 6.53, 6.95], [9.34, 0.47, 9.95], [5.81, 7.73, 2.12], [4.53, 1.61, 5.86], [3.14, 1.04, 2.65], [2.02, 8.12, 0.76], [4.32, 5.9, 3.1], [7.78, 9.12, 9.11], [3.64, 10.48, 9.49], [6.98, 6.01, 4.0], [6.42, 0.59, 10.23], [10.2, 4.64, 8.67], [8.48, 0.52, 7.72], [0.83, 4.74, 5.12], [0.25, 5.84, 1.07], [9.0, 6.67, 2.27], [2.98, 10.65, 5.04], [5.8, 7.88, 7.75], [2.25, 3.92, 8.51], [9.28, 2.45, 8.73], [0.34, 2.78, 6.81], [8.55, 3.89, 6.14], [6.1, 5.19, 1.61], [10.53, 2.27, 3.91], [4.59, 9.82, 1.72], [4.38, 6.77, 5.72], [4.39, 5.55, 8.1], [3.9, 3.34, 2.23], [7.4, 3.28, 10.3], [5.36, 8.88, 10.06], [5.02, 4.04, 10.55], [10.28, 2.81, 0.45], [6.81, 6.23, 9.79], [9.42, 10.16, 3.94], [4.06, 8.58, 3.54], [10.5, 8.88, 1.44], [9.66, 4.3, 2.53], [7.08, 0.12, 4.31], [4.57, 1.51, 0.65], [10.34, 0.76, 1.73], [4.79, 2.46, 8.7], [9.93, 6.81, 4.97], [1.8, 7.1, 4.47], [8.1, 9.43, 6.05], [2.51, 1.09, 7.19], [3.04, 5.49, 0.46], [8.08, 1.9, 2.42], [1.12, 1.38, 9.41], [1.11, 9.39, 8.42], [1.42, 6.6, 9.36], [7.04, 2.78, 4.69], [5.73, 10.56, 7.6], [2.34, 2.34, 5.04]], "P": [[4.27, 1.89, 2.14], [3.07, 1.21, 5.73], [1.16, 9.25, 1.32], [9.66, 5.48, 1.6], [8.09, 9.74, 4.56]], "Si": [[7.05, 1.64, 3.58], [0.63, 6.31, 5.27], [5.92, 6.25, 2.85], [4.54, 6.91, 7.28]]}}, "density": {"method": "The volume that VASP's r²SCAN+rVV10 gave after the learned potential's quench.", "known_error": "It was 4% from the measured density (root mean square) in 45 oxide glasses and dense films.", "g_per_cm3": 2.54}, "thermal_conductivity": {"method": "Calculated by the harmonic theory of Allen and Feldman, in r²SCAN+rVV10 without spin, by our plane-wave PAW DFT code. That relaxed the cell's atoms again at its volume, to 0.003 eV/Å, and found its force constants by perturbation theory, at 500 eV and Γ. They were interpolated to 4×4×4 wavevectors, with the long-ranged forces of the Born charges. A mode's diffusivity sums its couplings to the others by the heat flux, and we gave that sum's delta function a Gaussian's standard deviation of 1.6 meV, which is four spacings of the lower half of the modes. The modes have Bose–Einstein statistics, and the structure is frozen at every temperature. Anharmonicity, the long free paths of sound waves, any electrons' heat and a film's interfaces are left out.", "known_error": "It usually reads low, and it failed its check on films. For about 55 bulk oxide glasses at room temperature, it gave a median 0.8 of the measured value, and 0.65 to 1.1 for eight in ten. About a quarter of those were measured as diffusivities, which we multiplied by our own heat capacities. For 19 oxide and nitride films the median was 0.8 too, but that range was 0.5 to 1.6, and it predicted the changes between one laboratory's films no better than assuming none. In–Zn and In–Ga–Zn oxides read 0.45 to 0.75, and no oxide of Hf or Zr could be checked. Other temperatures are nearly unchecked, and the cold values can be much lower still, as Si₃N₄'s was at 100 K.", "at_300_k_w_per_m_k": 0.948, "along_x_y_and_z_at_300_k_w_per_m_k": [0.852, 1.02, 0.976], "by_temperature_w_per_m_k": {"100 K": 0.435, "150 K": 0.629, "200 K": 0.769, "250 K": 0.872, "300 K": 0.948, "400 K": 1.05, "500 K": 1.11, "600 K": 1.15}}, "dielectric_response": {"method": "Perturbation theory in r²SCAN+rVV10 by our DFT code, on a shifted 2×2×2 mesh, with the ions' part from the harmonic modes at Γ. One soft mode can dominate that part in a cell.", "known_error": "These weren't themselves checked against measurements. In 356 oxide cells both constants were a median 2% above those of a method in VASP, whose static constant erred by about 25% against measured oxides. That one was 1.6 to 1.8 times too high for five of nine films with much La or Zr, and only 0.4 to 0.6 of the four highest measured constants, those of Nb₂O₅, SrTa₂O₆, LaLuO₃ and a bismuth borate.", "electronic_dielectric_constant": 2.38, "static_dielectric_constant": 5.38, "mean_born_charges_e": {"Al": 2.69, "B": 2.1, "O": -1.65, "P": 3.49, "Si": 3.16}}, "run_times": ["r²SCAN+rVV10 relaxation, perturbation theory with a field and Allen–Feldman sums in our DFT code (97 atoms): 384 s on 16 vCPUs (AMD EPYC)."]}